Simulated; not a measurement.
{"formula": "CaH2", "space_group": "Pnma", "property": "Seebeck coefficient against doping and temperature", "of": {"carriers": "electrons"}, "method": {"name": "Boltzmann equation at a constant relaxation time, on HSE06's bands with spin–orbit coupling, as our own script fitted them to its levels and r²SCAN's", "program": "Our DFT code and BoltzTraP2 26.3.1", "known_error": "In our only tests with gaps over 1 eV in r²SCAN, on three oxides and TiCoSb, whose gaps reach 2.2 eV, it fell short of all 14 measured coefficients, typically by a third."}, "notes": ["BoltzTraP2 interpolated the bands from 490 k-points that symmetry leaves distinct, and misses further points near the edges by about 2 meV.", "Each mass is that of one parabolic band with as many electrons and the same conductivity or Seebeck coefficient.", "The values without an axis are for grains of all orientations side by side.", "While one sign of carrier conducts, the coefficient depends on how the relaxation time changes with energy, and not on its length. The second set of values has scattering in proportion to the density of states, which in doped crystals missed measurements by more, nearly always falling short, and sometimes had the wrong sign.", "The highest power factor is sought among the dopings of 10¹⁷ to 10²¹ per cm³ that give the coefficient the carriers' own sign, and leave the Fermi level within 0.5 eV of the gap.", "Doping only moves the Fermi level in the static crystal's bands, which is crude at 10²¹ per cm³. Phonon drag and polarons are left out, and whether the crystal can be so doped or so heated isn't calculated.", "The remaining notes are on the crystal's structure and ground state.", "The gap in r²SCAN is typically 20 to 30% too narrow, by our tests."], "caution": "The crystal's structure or ground state is in some doubt; see the notes after the results.", "structure": {"cell": {"a": 5.888, "b": 3.555, "c": 6.759}, "sites": [["Ca", "4c", 0.2392, 0.25, 0.1111], ["H", "4c", 0.3557, 0.25, 0.4278], ["H", "4c", 0.4737, 0.25, 0.8238]], "relaxed_in": "r²SCAN", "starting_structure": "a measured one from the Crystallography Open Database"}, "values": {"net_doping_per_cm3": [1e+18, 1e+19, 1e+20, 1e+21], "seebeck_coefficient_microvolt_per_K": {"300 K": [-567, -370, -183, -56], "600 K": [-660, -462, -268, -103], "900 K": [-714, -516, -320, -142]}, "seebeck_coefficient_with_scattering_by_density_of_states_microvolt_per_K": {"300 K": [-515, -319, -140, -30], "600 K": [-606, -408, -216, -59], "900 K": [-656, -458, -263, -87]}, "seebeck_coefficient_by_axis_microvolt_per_K": {"a": {"300 K": [-565, -368, -182, -52], "600 K": [-655, -457, -263, -96], "900 K": [-706, -508, -312, -131]}, "b": {"300 K": [-568, -371, -183, -57], "600 K": [-660, -463, -268, -103], "900 K": [-714, -516, -320, -141]}, "c": {"300 K": [-568, -371, -184, -57], "600 K": [-664, -466, -272, -111], "900 K": [-724, -526, -331, -156]}}, "conductivity_over_relaxation_time_1e18_per_ohm_m_s": {"300 K": [0.041, 0.41, 4.0, 37], "600 K": [0.038, 0.38, 3.8, 35], "900 K": [0.036, 0.36, 3.6, 33]}, "conductivity_over_relaxation_time_by_axis_1e18_per_ohm_m_s": {"a": {"300 K": [0.036, 0.36, 3.5, 31], "600 K": [0.034, 0.33, 3.3, 29], "900 K": [0.03, 0.3, 3.0, 27]}, "b": {"300 K": [0.057, 0.57, 5.6, 52], "600 K": [0.054, 0.54, 5.4, 50], "900 K": [0.051, 0.51, 5.0, 47]}, "c": {"300 K": [0.029, 0.28, 2.8, 27], "600 K": [0.028, 0.27, 2.7, 26], "900 K": [0.027, 0.27, 2.6, 25]}}, "fermi_level_above_the_conduction_band_bottom_eV": {"300 K": [-0.11, -0.04, 0.03, 0.19], "600 K": [-0.27, -0.15, -0.02, 0.17], "900 K": [-0.45, -0.27, -0.09, 0.15]}, "conductivity_mass_in_electron_masses": {"300 K": [0.69, 0.7, 0.71, 0.77], "600 K": [0.73, 0.73, 0.74, 0.8], "900 K": [0.78, 0.78, 0.79, 0.86]}, "seebeck_mass_in_electron_masses": {"300 K": [1.8, 1.8, 1.8, 1.9], "600 K": [1.8, 1.8, 1.8, 1.9], "900 K": [1.8, 1.8, 1.9, 1.9]}, "highest_power_factor_over_relaxation_time_1e10_W_per_m_K2_s": {"300 K": 14, "600 K": 39, "900 K": 66}, "doping_at_that_power_factor_per_cm3": {"300 K": 2e+20, "600 K": 6e+20, "900 K": 9e+20}, "seebeck_coefficient_at_that_power_factor_microvolt_per_K": {"300 K": -130, "600 K": -136, "900 K": -147}, "gap_of_these_bands_eV": 4.05}, "ground_state": {"method": "r²SCAN", "program": "our DFT code", "energy_above_hull_meV_per_atom": 0, "magnetic_order": "none"}, "notes_on_the_results": {"notes": ["The bands are r²SCAN's, corrected by a fit to HSE06's own levels at 64 k-points. Near the edges the fit misses a point that is left out of it by about 2 meV, on average.", "The bands have a gap of 4.05 eV, against a gap of 3.52 eV in r²SCAN with spin–orbit coupling.", "Within 0.3 eV of their bottom, the conduction bands have minima at a point near k = (0.43, 0.38, 0) (4 valleys). Here k is in the reciprocal axes of the conventional cell. Valleys with a barrier of under 15 meV between them count as one.", "The remaining notes are on the crystal's structure and ground state.", "Only estimates put some other structures of this formula higher, so one may still be lower. They rest partly on a stored DFT result in VASP's r²SCAN, shifted by a fit to the scale of our DFT code's r²SCAN, and partly on a structure that a learned potential relaxed, and DFT didn't."]}, "run_times": {"this_property": ["Our DFT code, r²SCAN+SOC single point with band energies, 8 runs (12 atoms, 60 k-points): from 6 s (bands at 10 k-points) to 15 s (bands at 124 k-points) on 16 vCPUs (AMD EPYC), summing to 74 s.", "Gaussian-process model of a hybrid's correction to the bands, 3 runs: 2 s each on 4 vCPUs (Intel Xeon), summing to 6 s.", "Our DFT code, HSE06+SOC single point with band energies, 2 runs (12 atoms, 54 k-points, light settings): 45 s (bands at 20 k-points) and 48 s (bands at 28 k-points) on 16 vCPUs (AMD EPYC).", "BoltzTraP2, band interpolation and Boltzmann transport (12 atoms, 8 bands, 490 irreducible k-points): 18 s on 4 vCPUs (Intel Xeon).", "BoltzTraP2, band interpolation and search for valleys (12 atoms, 8 bands, 490 irreducible k-points): 18 s on 4 vCPUs (AMD EPYC).", "Together these used 47 vCPU-minutes."]}}